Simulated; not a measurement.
{"formula": "CoRhIrPt", "space_group": "P4mm", "property": "relaxed structure and formation energy", "method": {"name": "r²SCAN", "program": "dft", "known_error": "On magnetic metals in our tests, it missed measured formation enthalpies by 0.08 eV per atom and volumes by 2% on average. Its competing phases and elements may have used any of our builds. Put on one zero, their energies agreed within 0.13 meV per atom in nine of ten, but about one magnetic run in fifty ended in another state."}, "notes": ["A learned potential took the relaxation's first steps, and DFT finished it. No distortion of lower symmetry was looked for, except any that an order of spins or orbitals brings, so the crystal may be unstable against one.", "The values with spin–orbit coupling rest on a further run, with no atom moved and the spins started along c. All the others leave it out.", "The hull is built from a list of measured and predicted phases of these elements, in the same method. Most of those were relaxed by a learned potential and then loosely by DFT, which in a few left the potential's cell as it was.", "In our tests the cohesive energies of 22 transition metals missed by 0.4 eV per atom on average, and a compound carries its elements' errors in proportion.", "The states at the Fermi level are averaged over about 0.1 eV.", "Our list of phases has no other structure of this formula, so none was compared.", "r²SCAN puts the magnetic metals Cr, Fe and Co too low in energy beside many of their compounds, so one that has been made can seem unstable, most of all where that element is among its competing phases. In our tests, the formation energies of CoSb, Co₂P, Zr₂Co, HfCo₂, FeGe, FeSi and Cr₃Si lay about 0.1 to 0.2 eV per atom above measured ones, but those of Pt's alloys with Cr or Fe (CrPt₃, FePt, FePt₃ and Fe₃Pt) lay about as far below.", "r²SCAN can give a metal moments that are too large, or that the real one lacks, and can choose the wrong order."], "values": {"formation_energy_eV_per_atom": -0.032, "energy_above_hull_meV_per_atom": 51, "cohesive_energy_eV_per_atom": 5.77, "band_gap_eV": 0.0, "states_at_fermi_level_per_eV_per_atom": 1.03, "unenhanced_sommerfeld_coefficient_mJ_per_K2_per_mol_of_atoms": 2.42, "density_g_per_cm3": 16.75, "volume_Å3_per_atom": 13.61, "magnetic_order": "antiferromagnetic", "kind_of_order_is_decided_in_this_method": true, "net_moment_μB_per_formula_unit": 0.0, "formation_energy_with_spin_orbit_eV_per_atom": -0.034, "band_gap_with_spin_orbit_eV": 0.0, "states_at_fermi_level_with_spin_orbit_per_eV_per_atom": 1.05, "dimensions_of_bonding": 3, "is_polar": true, "nearest_neighbours_Å": {"Co–Ir": 2.6, "Co–Pt": 2.64, "Rh–Ir": 2.67}, "neighbours": {"Co": "4 Ir at 2.60 Å, 4 Pt at 2.64 Å and 4 Co at 2.69 Å [cuboctahedron]", "Rh": "4 Ir at 2.67 Å, 4 Rh at 2.69 Å and 4 Pt at 2.79 Å [cuboctahedron]", "Ir": "4 Co at 2.60 Å, 4 Rh at 2.67 Å and 4 Ir at 2.69 Å [cuboctahedron]", "Pt": "4 Co at 2.64 Å, 4 Pt at 2.69 Å and 4 Rh at 2.79 Å [cuboctahedron]"}, "shortest_distances_of_other_pairs_Å": {"Ir–Pt": 3.6, "Co–Rh": 3.64}, "lowest_mixture_of_other_formulas": [{"formula": "Rh4Ir5", "space_group": "I4/mmm", "share_of_atoms": 0.375, "formation_energy_eV_per_atom": -0.028, "structure_is_from": "OQMD"}, {"formula": "CoPt2", "space_group": "I4/mmm", "share_of_atoms": 0.3, "formation_energy_eV_per_atom": -0.152, "structure_is_from": "Alexandria"}, {"formula": "Co3Pt", "space_group": "P6_3/mmc", "share_of_atoms": 0.2, "formation_energy_eV_per_atom": -0.117, "structure_is_from": "the Materials Project"}, {"formula": "Rh2Ir", "space_group": "Immm", "share_of_atoms": 0.125, "formation_energy_eV_per_atom": -0.025, "structure_is_from": "Alexandria"}], "energy_above_that_mixture_meV_per_atom": 51}, "structure": {"cell": {"a": 2.693, "c": 7.506}, "sites": [["Co", "1a", 0, 0, 0], ["Rh", "1a", 0, 0, 0.4849], ["Ir", "1b", 0.5, 0.5, 0.235], ["Pt", "1b", 0.5, 0.5, 0.756]], "relaxed_in": "r²SCAN", "before_relaxation": {"source": "a calculated one from the Alexandria database", "space_group": "P4mm", "cell": {"a": 2.714, "c": 7.525}, "sites": [["Co", "1a", 0, 0, 0], ["Rh", "1a", 0, 0, 0.4839], ["Ir", "1b", 0.5, 0.5, 0.2317], ["Pt", "1b", 0.5, 0.5, 0.7557]]}}, "notes_on_the_results": {"notes": ["The formation energy is relative to ferromagnetic fcc Co (lower in r²SCAN than its usual form), fcc Rh, fcc Ir and fcc Pt."]}, "run_times": {"relaxation_and_ground_state": ["The learned potential PET-OMat, first guess at the structure, which DFT may not use (4 atoms): 25 s on 4 vCPUs (AMD EPYC).", "r²SCAN single point, 12 runs: from 10 s (4 atoms, 144 k-points, spin-polarised) to 67 s (16 atoms, 200 k-points, spin-polarised, light settings) on 4 vCPUs (AMD EPYC), summing to 5.4 min.", "r²SCAN single point, 4 runs (spin-polarised): from 23 s (8 atoms, 1,944 k-points) to 78 s (16 atoms, 384 k-points, light settings) on 16 vCPUs (AMD EPYC), summing to 2.6 min.", "r²SCAN relaxation (4 atoms, 726 k-points, spin-polarised, 6 steps): 24 s on 4 vCPUs (AMD EPYC).", "r²SCAN relaxation, 3 runs (spin-polarised, 5 steps): from 16 s (8 atoms, 392 k-points) to 29 s (4 atoms, 3,888 k-points) on 16 vCPUs (AMD EPYC), summing to 70 s.", "r²SCAN single point (4 atoms, 800 k-points, spin-polarised, light settings): 29 s on 4 vCPUs (AMD EPYC).", "r²SCAN single point with band energies (8 atoms, 1,944 k-points, bands at 198 k-points, spin-polarised): 32 s on 16 vCPUs (AMD EPYC).", "r²SCAN single point with density of states (8 atoms, 162 k-points, 1,296-point k-mesh for the density of states, spin-polarised): 42 s on 4 vCPUs (AMD EPYC).", "r²SCAN+SOC single point with density of states (8 atoms, 162 k-points, 1,296-point k-mesh for the density of states): 31 s on 16 vCPUs (AMD EPYC).", "Together these used 1.8 vCPU-hours."]}}